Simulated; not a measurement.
{"material": "amorphous Ga₀.₈Al₀.₂O₁.₀₉N₀.₂₇ on 4H-SiC", "family": "amorphous insulators on GaN and silicon carbide", "design": {"channel": "4H-SiC", "host": "Ga", "guest": "Al", "share": 0.2, "nitrogen": 0.2}, "what": "one cell of amorphous Ga₀.₈Al₀.₂O₁.₀₉N₀.₂₇", "formula": "Al11Ga44N15O60", "method": "Quenched from the melt with the learned potential PET-MAD, which also gave the vibrations, and relaxed with its cell in r²SCAN (our DFT code). The gap with vibrations is from one snapshot, so its difference from the gap at rest is noisy. A gap is at Γ. It passes over one filled level for every 20 anions, and up to as many empty ones that are spread over fewer than ten atoms. The optical permittivity is from r²SCAN in VASP.", "check_against_measurements": {"summary": "Barriers for holes were compared with 18 photoemission values from three groups, mostly of simple oxides on GaN. A change of insulator within one group's values was 0.63 eV off, against 1.03 eV for predicting no change, but among the metal oxides alone it was hardly better than predicting no change. Barriers for electrons failed the same check (1.6 eV off, no better than no change), and oxynitrides, the interface's own dipole and the other properties are unchecked.", "properties": {"barrier for holes": {"bar": "missed, with an error in a change of 0.63 eV, where 0.5 was allowed and predicting no change gives 1.03", "least_change_taken_as_resolved": "0.65 eV"}}, "failed": {"barrier for electrons": "an error in a change of 1.63 eV, against a bar of 0.50 and 1.60 for predicting no change"}}, "known_limit": "Against 12 measured cases on GaN and SiC, ten of this method's conduction edges were within about 0.8 eV, as often high as low. MgO's was about 3 eV too low, and that of an oxide of Al and Ti 1.5 eV too high. So a change in the barrier for electrons between insulators was no better than predicting none.", "caveats": ["By our own rule, a cell is partly crystallised if its cations' strongest Bragg peak is over half a perfect crystal's. Glassy ones have 0.15 to 0.4 of it, and some lie between.", "The hybrid's gaps of these glasses can miss those of real films by about 2 eV either way. Silica's is 9.9 eV against a measured 8.9 (Afanas'ev and Stesmans, 2000), and MgO's barriers on GaN are 2.3 eV for holes and 0.1 for electrons, against a measured 1.2 and 2.8 (Supardan and colleagues, 2019)."], "quench_ps": 15.3, "partly_crystallised": false, "density_g_cm3": 4.43, "optical_permittivity_zz": 3.467, "gap_ev": {"r2scan": 2.488, "hse06": 3.478, "dielectric_dependent_pbe0": 4.553, "dielectric_dependent_pbe0_with_vibrations": 4.466}, "cations": {"Al": {"anions_around": 4.182, "median_bond_angstrom": 1.793}, "Ga": {"anions_around": 4.205, "median_bond_angstrom": 1.896}}, "largest_force_left_ev_angstrom": 0.028, "structure_from_learned_potential": {"lattice_angstrom": [[11.982, 0.0, 0.0], [0.0, 11.982, 0.0], [0.0, 0.0, 11.982]], "sites_fractional": [["O", 0.1329, 0.4431, 0.5539], ["O", 0.7968, 0.5664, 0.2878], ["O", 0.0332, 0.4144, 0.3438], ["O", 0.2327, 0.8229, 0.7773], ["Ga", 0.9694, 0.4125, 0.0706], ["O", 0.0878, 0.1597, 0.7692], ["O", 0.5195, 0.8955, 0.4047], ["Ga", 0.9896, 0.1099, 0.279], ["O", 0.0682, 0.84, 0.0028], ["Al", 0.2828, 0.5371, 0.218], ["Ga", 0.3678, 0.1672, 0.1023], ["Ga", 0.3794, 0.7599, 0.0711], ["Ga", 0.423, 0.5059, 0.4045], ["Ga", 0.9325, 0.6102, 0.2528], ["Ga", 0.9934, 0.7025, 0.043], ["Al", 0.7962, 0.5951, 0.6424], ["N", 0.9584, 0.7582, 0.1919], ["O", 0.3437, 0.8749, 0.5694], ["Al", 0.6987, 0.4678, 0.3214], ["Ga", 0.3109, 0.7412, 0.4985], ["O", 0.8636, 0.7312, 0.9621], ["O", 0.9912, 0.5576, 0.1128], ["O", 0.4856, 0.8395, 0.7477], ["O", 0.8859, 0.177, 0.3706], ["Al", 0.2407, 0.3518, 0.511], ["Ga", 0.5719, 0.1519, 0.994], ["O", 0.3684, 0.0295, 0.177], ["Ga", 0.0305, 0.9699, 0.4951], ["O", 0.5393, 0.4719, 0.0112], ["O", 0.6005, 0.0565, 0.2467], ["O", 0.3721, 0.4162, 0.5318], ["Al", 0.2114, 0.3793, 0.0177], ["O", 0.5769, 0.9948, 0.0235], ["O", 0.2673, 0.654, 0.1268], ["Ga", 0.6102, 0.7521, 0.7304], ["Ga", 0.3766, 0.8004, 0.8405], ["O", 0.1545, 0.9053, 0.2203], ["Ga", 0.2533, 0.9383, 0.6761], ["N", 0.3129, 0.0613, 0.7623], ["O", 0.499, 0.0499, 0.5911], ["Al", 0.8517, 0.087, 0.0446], ["Ga", 0.4719, 0.1059, 0.74], ["O", 0.1855, 0.6825, 0.5468], ["O", 0.0999, 0.6605, 0.9147], ["N", 0.6878, 0.7007, 0.6014], ["O", 0.4943, 0.2439, 0.666], ["Ga", 0.581, 0.1742, 0.5341], ["O", 0.8235, 0.5744, 0.792], ["Ga", 0.6561, 0.9638, 0.3592], ["N", 0.4748, 0.8115, 0.1788], ["N", 0.6521, 0.3676, 0.2141], ["O", 0.9216, 0.0404, 0.5797], ["Ga", 0.0962, 0.8104, 0.85], ["O", 0.4789, 0.4619, 0.7654], ["Ga", 0.7598, 0.3283, 0.1073], ["O", 0.1692, 0.0555, 0.0171], ["O", 0.2472, 0.2475, 0.0676], ["Ga", 0.2364, 0.6141, 0.9662], ["N", 0.711, 0.829, 0.8284], ["N", 0.0711, 0.3338, 0.98], ["Ga", 0.515, 0.4011, 0.1381], ["Ga", 0.7688, 0.3573, 0.5609], ["Ga", 0.515, 0.9607, 0.1569], ["O", 0.2724, 0.3183, 0.7504], ["O", 0.588, 0.5149, 0.4087], ["O", 0.1956, 0.4337, 0.1604], ["O", 0.6947, 0.0573, 0.4671], ["Ga", 0.9831, 0.0448, 0.7269], ["Ga", 0.8212, 0.1327, 0.5116], ["O", 0.8733, 0.156, 0.7914], ["N", 0.9336, 0.0129, 0.1674], ["Ga", 0.1358, 0.5697, 0.4583], ["Ga", 0.4572, 0.7713, 0.3253], ["N", 0.7194, 0.2167, 0.6048], ["O", 0.2606, 0.53, 0.3654], ["O", 0.894, 0.3345, 0.1876], ["Ga", 0.4733, 0.5527, 0.9048], ["Ga", 0.2972, 0.0278, 0.9232], ["O", 0.981, 0.8748, 0.3886], ["Ga", 0.4, 0.3623, 0.6844], ["Ga", 0.8742, 0.8796, 0.2422], ["Ga", 0.9062, 0.3338, 0.3595], ["N", 0.6092, 0.6115, 0.8326], ["O", 0.5304, 0.2334, 0.4043], ["O", 0.3281, 0.0366, 0.4063], ["O", 0.4067, 0.1289, 0.9565], ["Ga", 0.0762, 0.7891, 0.297], ["O", 0.7369, 0.8598, 0.2914], ["O", 0.2277, 0.2122, 0.5695], ["O", 0.3421, 0.887, 0.9698], ["Al", 0.1045, 0.1916, 0.0512], ["Ga", 0.6574, 0.962, 0.8941], ["O", 0.9211, 0.3181, 0.5433], ["Ga", 0.1384, 0.3374, 0.2671], ["Ga", 0.2214, 0.1409, 0.4349], ["O", 0.0601, 0.6417, 0.346], ["N", 0.4449, 0.6664, 0.4473], ["O", 0.8012, 0.9774, 0.9648], ["Ga", 0.5807, 0.2166, 0.2635], ["O", 0.2357, 0.2853, 0.3746], ["Ga", 0.7396, 0.6748, 0.8909], ["N", 0.6099, 0.109, 0.8339], ["O", 0.1273, 0.9875, 0.6101], ["N", 0.5027, 0.2376, 0.1231], ["O", 0.2911, 0.4746, 0.9506], ["O", 0.9212, 0.555, 0.5837], ["O", 0.7124, 0.3586, 0.8113], ["O", 0.4205, 0.481, 0.24], ["O", 0.0933, 0.0719, 0.391], ["Ga", 0.9931, 0.4266, 0.6235], ["Al", 0.2234, 0.1869, 0.7174], ["Al", 0.8369, 0.4362, 0.845], ["O", 0.0862, 0.2043, 0.2021], ["Ga", 0.593, 0.641, 0.5009], ["N", 0.9848, 0.8996, 0.7879], ["O", 0.7675, 0.3748, 0.4093], ["O", 0.8331, 0.4153, 0.9905], ["O", 0.9722, 0.1486, 0.9914], ["O", 0.6991, 0.4767, 0.6282], ["N", 0.3794, 0.6764, 0.9326], ["O", 0.9541, 0.3823, 0.7732], ["O", 0.7369, 0.1849, 0.0492], ["Ga", 0.0737, 0.9574, 0.0946], ["Al", 0.6254, 0.4709, 0.7598], ["O", 0.2998, 0.8081, 0.3504], ["Ga", 0.289, 0.9469, 0.2804], ["Al", 0.4297, 0.9678, 0.4957], ["Ga", 0.7254, 0.2005, 0.7637], ["Ga", 0.8613, 0.8667, 0.872], ["Ga", 0.9918, 0.2482, 0.8581]]}, "structure_after_r2scan": {"lattice_angstrom": [[12.084, 0.077, 0.325], [0.077, 11.998, 0.162], [0.325, 0.162, 11.734]], "sites_fractional": [["O", 0.131, 0.4442, 0.5549], ["O", 0.8079, 0.5474, 0.2993], ["O", 0.0204, 0.4204, 0.3223], ["O", 0.2355, 0.8321, 0.781], ["Ga", 0.9666, 0.4094, 0.0656], ["O", 0.0875, 0.1612, 0.7687], ["O", 0.5205, 0.8928, 0.4084], ["Ga", 0.9971, 0.1008, 0.2771], ["O", 0.0408, 0.849, 0.996], ["Al", 0.2828, 0.5289, 0.2227], ["Ga", 0.3645, 0.1689, 0.1027], ["Ga", 0.376, 0.7619, 0.0782], ["Ga", 0.4262, 0.5091, 0.4065], ["Ga", 0.9481, 0.5859, 0.264], ["Ga", 0.9857, 0.6992, 0.0447], ["Al", 0.7967, 0.6011, 0.6292], ["N", 0.9579, 0.7439, 0.1999], ["O", 0.3538, 0.875, 0.5817], ["Al", 0.697, 0.4592, 0.3192], ["Ga", 0.3103, 0.7486, 0.511], ["O", 0.8617, 0.723, 0.958], ["O", 0.9934, 0.5501, 0.1098], ["O", 0.496, 0.8553, 0.7596], ["O", 0.9041, 0.1736, 0.3772], ["Al", 0.2426, 0.3605, 0.498], ["Ga", 0.5742, 0.1488, 0.9976], ["O", 0.3563, 0.0312, 0.1831], ["Ga", 0.0381, 0.9613, 0.4964], ["O", 0.5299, 0.4578, 0.9946], ["O", 0.5897, 0.0549, 0.2499], ["O", 0.3722, 0.4148, 0.5336], ["Al", 0.2155, 0.379, 0.0026], ["O", 0.5801, 0.9922, 0.0301], ["O", 0.265, 0.652, 0.1364], ["Ga", 0.6137, 0.76, 0.7289], ["Ga", 0.3774, 0.8091, 0.8434], ["O", 0.1597, 0.8901, 0.2096], ["Ga", 0.2563, 0.9506, 0.6788], ["N", 0.3131, 0.0666, 0.7663], ["O", 0.5025, 0.051, 0.5951], ["Al", 0.8528, 0.0817, 0.0454], ["Ga", 0.4743, 0.1073, 0.7485], ["O", 0.1839, 0.6884, 0.5607], ["O", 0.1038, 0.6684, 0.9214], ["N", 0.6848, 0.7049, 0.592], ["O", 0.4967, 0.2467, 0.6718], ["Ga", 0.5828, 0.1766, 0.5371], ["O", 0.8187, 0.5755, 0.7827], ["Ga", 0.6548, 0.9618, 0.3577], ["N", 0.4768, 0.8078, 0.1777], ["N", 0.6465, 0.3673, 0.2087], ["O", 0.932, 0.0434, 0.579], ["Ga", 0.0956, 0.8149, 0.8482], ["O", 0.4791, 0.4727, 0.7527], ["Ga", 0.7578, 0.3214, 0.1037], ["O", 0.1634, 0.0557, 0.0146], ["O", 0.2475, 0.2436, 0.0499], ["Ga", 0.2368, 0.6209, 0.9738], ["N", 0.7172, 0.8295, 0.8254], ["N", 0.0743, 0.3361, 0.9726], ["Ga", 0.5139, 0.3998, 0.1338], ["Ga", 0.7647, 0.3542, 0.5563], ["Ga", 0.5032, 0.961, 0.1634], ["O", 0.28, 0.3168, 0.7762], ["O", 0.5881, 0.5183, 0.4067], ["O", 0.2073, 0.4264, 0.156], ["O", 0.6999, 0.0564, 0.4594], ["Ga", 0.9779, 0.053, 0.7322], ["Ga", 0.8215, 0.1239, 0.5106], ["O", 0.8732, 0.1624, 0.7913], ["N", 0.9343, 0.0068, 0.1709], ["Ga", 0.1396, 0.5793, 0.4722], ["Ga", 0.45, 0.7774, 0.3293], ["N", 0.7209, 0.2115, 0.6041], ["O", 0.2598, 0.5151, 0.3758], ["O", 0.8875, 0.3247, 0.1822], ["Ga", 0.4659, 0.555, 0.9], ["Ga", 0.298, 0.0304, 0.9292], ["O", 0.987, 0.8667, 0.3957], ["Ga", 0.3994, 0.3649, 0.6886], ["Ga", 0.8756, 0.8691, 0.2455], ["Ga", 0.9, 0.331, 0.3508], ["N", 0.6069, 0.6164, 0.8306], ["O", 0.5271, 0.2365, 0.4093], ["O", 0.3326, 0.0435, 0.4171], ["O", 0.413, 0.1219, 0.9571], ["Ga", 0.0768, 0.7807, 0.2936], ["O", 0.7368, 0.8542, 0.2947], ["O", 0.233, 0.2273, 0.5794], ["O", 0.336, 0.8887, 0.9774], ["Al", 0.1033, 0.193, 0.045], ["Ga", 0.6614, 0.9604, 0.8956], ["O", 0.9166, 0.3317, 0.5321], ["Ga", 0.1346, 0.3338, 0.2636], ["Ga", 0.2142, 0.133, 0.462], ["O", 0.0722, 0.6352, 0.3482], ["N", 0.4399, 0.6668, 0.4516], ["O", 0.8057, 0.976, 0.9615], ["Ga", 0.5733, 0.2146, 0.2642], ["O", 0.2195, 0.277, 0.3767], ["Ga", 0.7368, 0.6747, 0.8877], ["N", 0.6134, 0.1082, 0.8361], ["O", 0.1509, 0.0054, 0.5846], ["N", 0.4978, 0.2365, 0.1244], ["O", 0.2921, 0.4842, 0.9411], ["O", 0.9279, 0.5676, 0.5726], ["O", 0.7102, 0.3616, 0.8074], ["O", 0.4227, 0.4832, 0.2403], ["O", 0.1166, 0.052, 0.3721], ["Ga", 0.9869, 0.4325, 0.6145], ["Al", 0.2268, 0.1955, 0.7282], ["Al", 0.8316, 0.4376, 0.8386], ["O", 0.0842, 0.2048, 0.1974], ["Ga", 0.5896, 0.6446, 0.4976], ["N", 0.9885, 0.8996, 0.7721], ["O", 0.7534, 0.3505, 0.4014], ["O", 0.8333, 0.4123, 0.9858], ["O", 0.9693, 0.1546, 0.9923], ["O", 0.7044, 0.4808, 0.6194], ["N", 0.3792, 0.6824, 0.9361], ["O", 0.9515, 0.3842, 0.7671], ["O", 0.7357, 0.1784, 0.0508], ["Ga", 0.0741, 0.9519, 0.0944], ["Al", 0.6246, 0.477, 0.7558], ["O", 0.2952, 0.8201, 0.3629], ["Ga", 0.2638, 0.9619, 0.2979], ["Al", 0.4338, 0.9728, 0.4998], ["Ga", 0.7252, 0.2025, 0.7652], ["Ga", 0.8658, 0.8627, 0.8691], ["Ga", 0.9914, 0.2541, 0.8569]]}, "run_times": ["r²SCAN and HSE06 on the channel's crystal in our DFT code (8 atoms): 8 s on 16 vCPUs (Intel Xeon).", "melt, quench and vibrations of the glass with PET-MAD, 6 runs (130 atoms): 993 to 3,132 s each on 4 vCPUs (AMD EPYC, Intel Xeon).", "r²SCAN relaxation of the glass in our DFT code, 6 runs (130 atoms): 230 to 452 s each on 16 vCPUs (Intel Xeon).", "levels of the glass in our DFT code, once with HSE06 and twice with dielectric-dependent PBE0, 6 runs (130 atoms): 553 to 973 s each on 16 vCPUs (AMD EPYC, Intel Xeon).", "melt and quench of the insulator on the channel with PET-MAD, 10 runs (297 atoms): 1,329 to 4,866 s each on 16 vCPUs (AMD EPYC).", "r²SCAN relaxation of the stack in our DFT code, 10 runs (393 atoms): 196 to 638 s each on 16 vCPUs (Intel Xeon)."]}